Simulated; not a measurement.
{"formula": "C14H8S4", "space_group": "P-1", "property": "relaxed structure and formation energy", "method": {"name": "r²SCAN+rVV10", "program": "dft", "known_error": "On molecular and organic crystals with hydrogen in our tests, none with a Hubbard U, it put 14 formation energies 0.1 eV per atom below their measured enthalpies, and made volumes 5% too small, on average. Its competing phases and elements may have used any of our builds. Put on one zero, their energies agreed within 0.13 meV per atom in nine of ten, but about one magnetic run in fifty ended in another state."}, "notes": ["The hull is built from a list of measured and predicted phases of these elements, in the same method. Most of those were relaxed by a learned potential and then loosely by DFT, which in a few left the potential's cell as it was.", "The formation energy leaves out zero-point energy, which matters with so much hydrogen.", "The cohesive energy is relative to free atoms, and not to free molecules.", "An organic compound can lie far above the hull and still keep, since its bonds change only over high barriers.", "The groups are judged by their atoms' distances, and leave out bonds to metals.", "A label such as C1 counts that element's sites, in the structure's order.", "The formation energy is relative to graphite, H₂ molecules and orthorhombic S₈.", "Our list of phases has no other structure of this formula, so none was compared.", "In a crystal of molecules, the gap in r²SCAN+rVV10 was typically 35 to 45% narrower than by G₀W₀ in our tests."], "structure": {"cell": {"a": 8.56, "b": 9.405, "c": 9.489, "alpha": 73.57, "beta": 62.96, "gamma": 65.23}, "sites": [["C", "2i", 0.007, 0.4512, 0.4555], ["C", "2i", 0.0089, 0.1892, 0.07], ["C", "2i", 0.0385, 0.7576, 0.6375], ["C", "2i", 0.0447, 0.3301, 0.2225], ["C", "2i", 0.0702, 0.3025, 0.0758], ["C", "2i", 0.0735, 0.898, 0.791], ["C", "2i", 0.0961, 0.8726, 0.6442], ["C", "2i", 0.4164, 0.427, 0.7023], ["C", "2i", 0.4242, 0.8456, 0.1247], ["C", "2i", 0.4492, 0.279, 0.671], ["C", "2i", 0.4585, 0.6973, 0.0933], ["C", "2i", 0.4622, 0.438, 0.821], ["C", "2i", 0.4722, 0.8573, 0.2416], ["C", "2i", 0.4902, 0.0448, 0.5498], ["H", "2i", 0.0249, 0.1712, 0.9556], ["H", "2i", 0.1225, 0.9855, 0.7946], ["H", "2i", 0.135, 0.3697, 0.9674], ["H", "2i", 0.1603, 0.9405, 0.5359], ["H", "2i", 0.3566, 0.5326, 0.6345], ["H", "2i", 0.3582, 0.9513, 0.0607], ["H", "2i", 0.4203, 0.689, 0.0024], ["H", "2i", 0.4381, 0.5537, 0.8431], ["S", "2i", 0.0682, 0.7117, 0.4591], ["S", "2i", 0.1087, 0.4734, 0.2462], ["S", "2i", 0.3942, 0.251, 0.5269], ["S", "2i", 0.443, 0.0373, 0.2868]], "relaxed_in": "r²SCAN+rVV10", "before_relaxation": {"source": "a measured one from the Crystallography Open Database", "space_group": "P-1", "cell": {"a": 8.656, "b": 9.414, "c": 9.514, "alpha": 74.04, "beta": 63.62, "gamma": 65.57}, "sites": [["C", "2i", 0.0073, 0.4509, 0.4557], ["C", "2i", 0.0092, 0.1891, 0.0694], ["C", "2i", 0.0398, 0.7558, 0.639], ["C", "2i", 0.0446, 0.3291, 0.2232], ["C", "2i", 0.071, 0.3014, 0.0765], ["C", "2i", 0.0748, 0.8954, 0.7934], ["C", "2i", 0.0984, 0.8703, 0.6477], ["C", "2i", 0.417, 0.4257, 0.7046], ["C", "2i", 0.4203, 0.846, 0.1263], ["C", "2i", 0.4497, 0.2777, 0.6733], ["C", "2i", 0.4545, 0.6975, 0.0947], ["C", "2i", 0.4661, 0.437, 0.8214], ["C", "2i", 0.4701, 0.8575, 0.2425], ["C", "2i", 0.4905, 0.0442, 0.5503], ["H", "2i", 0.0247, 0.1704, 0.9701], ["H", "2i", 0.1166, 0.9713, 0.7998], ["H", "2i", 0.1302, 0.358, 0.9826], ["H", "2i", 0.1536, 0.9299, 0.5544], ["H", "2i", 0.362, 0.5176, 0.6474], ["H", "2i", 0.3641, 0.9378, 0.0697], ["H", "2i", 0.4231, 0.6883, 0.0147], ["H", "2i", 0.445, 0.5373, 0.8435], ["S", "2i", 0.0708, 0.7098, 0.4601], ["S", "2i", 0.1104, 0.4711, 0.2482], ["S", "2i", 0.3912, 0.25, 0.5303], ["S", "2i", 0.4396, 0.038, 0.2889]]}}, "values": {"formation_energy_eV_per_atom": 0.1, "energy_above_hull_meV_per_atom": 199, "cohesive_energy_eV_per_atom": 5.24, "band_gap_eV": 2.01, "gap_is_direct": false, "least_direct_gap_eV": 2.02, "density_g_per_cm3": 1.65, "volume_Å3_per_atom": 11.8, "magnetic_order": "none", "covalent_groups_of_non_metals_per_formula_unit": {"C14H8S4": 1}, "dimensions_of_bonding": 0, "is_polar": false, "nearest_neighbours_Å": {"C–H": 1.08, "C–C": 1.35, "C–S": 1.75}, "neighbours": {"C1 and C14": "1 C at 1.35 Å and 2 S at 1.75 to 1.76 Å", "C2, C5, C6, C7, C8, C9, C11 and C12": "1 H at 1.08 Å and 2 C at 1.39 Å (C–C–C 119 to 121°)", "C3, C4, C10 and C13": "2 C at 1.39 to 1.40 Å (120° apart) and 1 S at 1.75 Å", "H1, H2, H3, H4, H5, H6, H7 and H8": "1 C at 1.08 Å", "S1, S2, S3 and S4": "2 C at 1.75 to 1.76 Å (95 to 96° apart)"}, "lowest_mixture_of_other_formulas": [{"formula": "C", "share_of_atoms": 0.462}, {"formula": "CH4", "space_group": "I-43m", "share_of_atoms": 0.385, "formation_energy_eV_per_atom": -0.258, "structure_is_from": "the Materials Project"}, {"formula": "S", "share_of_atoms": 0.154}], "energy_above_that_mixture_meV_per_atom": 199}, "measured": ["Measured at 93 K: a = 8.656 Å, b = 9.414 Å, c = 9.514 Å, α = 74.04°, β = 63.62° and γ = 65.57° (Mamada and Yamashita, Acta Crystallographica E, 2009; COD 2222987). The relaxed volume is 2.3% smaller. In the measured cell, the relaxed fractional coordinates put every atom but H within 0.05 Å of its measured place, and every H within 0.18 Å. A measured place of H is often rough, above all where it was found with X-rays, which hardly see H and put it too near the atom that it is bonded to."], "notes_on_the_results": {"notes": ["DFT reaches this structure both by itself and after a learned potential has taken the relaxation's first steps. No distortion of lower symmetry was looked for, except any that an order of spins or orbitals brings, so the crystal may be unstable against one.", "The strongest bonds, judged by their lengths, form separate C₁₄H₈S₄ groups, and the shortest contact between those is H–H at 2.15 Å. Between atoms other than H it is C–S at 3.33 Å.", "No moments survive from a start with parallel spins.", "The band gap is indirect, from the zone-boundary point k = (0.5, 0.5, 0.5) to the zone-boundary point k = (0, 0, 0.5). The least direct gap lies at the zone-boundary point k = (0, 0, 0.5). Here k is in the reciprocal axes of the conventional cell."]}, "run_times": {"relaxation_and_ground_state": ["The learned potential PET-MAD, first guess at the structure, which DFT may not use (52 atoms): 20 s on 4 vCPUs (Intel Xeon).", "r²SCAN+rVV10 single point, 2 runs (52 atoms, 3×3×3 k-mesh, spin-polarised): 21 to 41 s each on 16 vCPUs (Intel Xeon).", "r²SCAN+rVV10 relaxation, 4 runs (52 atoms): from 20 s (3×3×3 k-mesh, 2 steps) to 56 s (80 k-points, 2 steps) on 16 vCPUs (Intel Xeon), summing to 2.5 min.", "r²SCAN+rVV10 single point with band energies, 2 runs (52 atoms, 3×3×3 k-mesh): 23 s (bands at 45 k-points) and 48 s (bands at 107 k-points) on 16 vCPUs (Intel Xeon).", "Together these used 76 vCPU-minutes."]}}